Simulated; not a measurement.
{"formula": "Cu2NiSe4", "space_group": "P-1", "property": "plasma frequency and Fermi velocity", "method": {"name": "r²SCAN", "program": "The DFT code and BoltzTraP2 26.3.1", "known_error": "In our tests on 28 metals, its plasma frequencies missed the measured ones by 13% in the median and were mostly too high, most of all in the magnets Fe and FeSn, at 1.7 and 2.6 times the measured."}, "notes": ["BoltzTraP2 interpolated the bands from 2498 irreducible k-points. The sums over the Fermi surface are at 300 K, without spin–orbit coupling. The plasma frequency is Drude's, unscreened. All electrons are taken to have one mean free path λ, which isn't calculated. Correlations that make electrons heavier are left out.", "These are the figures of the magnetic order that is given, and can change much with that order.", "The remaining notes are on the crystal's structure and ground state.", "Without a U, r²SCAN can turn an insulating sulfide or selenide with moments into a metal, as r²SCAN did GaV₄S₈ in our tests, though most such metals had no gap in HSE06 either.", "r²SCAN can give a metal moments that are too large, or that the real one lacks, and can choose the wrong order."], "caution": "The crystal's structure or ground state is in some doubt; see the notes after the results.", "values": {"plasma_frequency_eV": 3.88, "rms_fermi_velocity_1e5_m_per_s": 4.58, "resistivity_times_mean_free_path_1e-16_ohm_m2": 16.2, "lowest_plasma_frequency_eV": 2.51, "highest_plasma_frequency_eV": 5.03, "resistivity_times_mean_free_path_along_best_axis_1e-16_ohm_m2": 10.3, "resistivity_times_mean_free_path_along_worst_axis_1e-16_ohm_m2": 32.0, "spin_polarisation_of_current_percent": 14}, "structure": {"cell": {"a": 3.841, "b": 5.999, "c": 6.084, "alpha": 66.37, "beta": 84.37, "gamma": 78.08}, "sites": [["Cu", "2i", 0.3986, 0.4231, 0.332], ["Ni", "1a", 0, 0, 0], ["Se", "2i", 0.0543, 0.7887, 0.4339], ["Se", "2i", 0.4246, 0.254, 0.023]], "relaxed_in": "r²SCAN", "starting_structure": "a calculated one from the Alexandria database"}, "ground_state": {"method": "r²SCAN", "program": "dft", "energy_above_hull_meV_per_atom": 64, "magnetic_order": "ferromagnetic", "kind_of_order_is_decided_in_this_method": false}, "notes_on_the_results": {"notes": ["The plasma frequency is 5.03 eV at 15° from [1−1−1], 3.69 at 17° from [11−1] and 2.51 at 17° from [1−11], with a root mean square of 3.88.", "The resistivity times λ is 10.3 × 10⁻¹⁶ Ω m² at 15° from [1−1−1], 17.6 at 18° from [11−1] and 32.0 at 16° from [1−11], with a harmonic mean of 16.2.", "The mean plasma frequency is 2.93 eV for the majority spin and 2.55 eV for the minority spin, which add in squares. In these sums the two spins have 0.29 and 0.21 states per eV and atom, with root-mean-square velocities of 4.52 and 4.65 × 10⁵ m/s. With one relaxation time, the current's spin polarisation is 14%, in favour of the majority spin.", "The remaining notes are on the crystal's structure and ground state.", "Started from a learned potential's guess instead, DFT relaxes the crystal into another form, with space group P2/m and 18.74 Å³ per atom, which is 22 meV per atom lower, and which the energy above the hull doesn't count.", "The magnetic order is undecided, since the lowest states are too close to rank with confidence."]}, "run_times": {"this_property": ["r²SCAN single point with band energies, 9 runs (7 atoms, 768 k-points, spin-polarised): from 43 s to 70 s (both of those: bands at 625 k-points) on 16 vCPUs (AMD EPYC), summing to 7.6 min.", "BoltzTraP2, band interpolation and Boltzmann transport, 3 runs (7 atoms, 13 bands): from 6 s (338 irreducible k-points) to 32 s (2,498 irreducible k-points) on 4 vCPUs (AMD EPYC), summing to 48 s.", "Together these used 2.1 vCPU-hours."]}}